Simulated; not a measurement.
{"fragment": "CHCCC", "formula": "C4H", "face": "Mo(321)", "about": "Part of a network of reactions for the thermal atomic layer deposition of Mo on itself. The slab was cut from the crystal at rev-vdW-DF2's lattice (a = 3.149 Å), and is 8.2 Å thick, with its lowest 45% of atoms held. It has narrow (110) terraces, between close-packed steps. In rev-vdW-DF2's tests of this slab with Cl, CO and an adatom, a finer k-mesh than the energies' moved an energy of adsorption by up to 0.02 eV (0.9%), a wider cell (where the site was the same) by 0.010 eV (0.5%), and more held layers by 0.007 eV (0.4%), where the percentages are of those energies' mean size.", "method": "Plane-wave PAW DFT. rev-vdW-DF2 made the structures and vibrations, from starts that learned potentials proposed, and r²SCAN+rVV10, optB88-vdW and RPBE are single points on those structures. optB88-vdW is close kin to rev-vdW-DF2, so their agreement shows little, and RPBE has no dispersion, so it binds large fragments too weakly. A star marks what is adsorbed. Each fragment is alone in its cell on a clean face, where a film that grows is crowded and rough. Energies are electronic, with no zero-point energy unless they say so. The slab is Mo66, with its lowest 30 atoms held, in a cell of 1.11 nm² by 22.5 Å, with a dipole correction. Its k-mesh is 2×2 shifted for structures and 3×3 for energies, which are extrapolated from a Gaussian smearing of 0.2 eV. Each energy had a search for lower electronic states. rev-vdW-DF2's also tested for a magnet, and the other methods have spin only where it found one. Free molecules and solids were relaxed in rev-vdW-DF2 too, in cells and meshes of their own, and each method has one cutoff for them and the slab. Atoms count as bonded within 1.22 times the sum of their covalent radii plus 0.1 Å, and hollows of different stacking aren't told apart. Wavenumbers are with the slab held still, so by the reduced mass the stretch of a bond to one of its atoms is too low, by up to about half where that atom is much the lighter.", "search": "The learned potential PET-MAD relaxed 112 starts, which were made by docking it at random sites. It then tried 64 changes to the lowest. Another learned potential relaxed 144 more starts. DFT relaxed 3 of the proposed structures.", "known_errors": ["Against 9 binding energies of H, O and small molecules on Ru, Rh and Ir, derived from measurements, the mean absolute error was 0.33 eV (29% of the mean size) in rev-vdW-DF2, 0.49 (43%) in r²SCAN+rVV10, 0.33 (29%) in optB88-vdW and 0.29 (25%) in RPBE. In rev-vdW-DF2, all of them were too strong. RPBE's error is mostly that of NH₃ and two alkanes, which it binds too weakly or not at all. In rev-vdW-DF2, 7 differences between them of over 0.2 eV (0.61 on average) were 25% off, and 100% had the right sign. So rev-vdW-DF2 missed our pass mark (0.2 eV and 25%, with differences under 50% off and 85% right in sign). Trends between faces are barely tested. No measured case had a halogen, a precursor or a large ligand, or was on Mo or a compound.", "A random 75 early fragments were searched again, about three times as hard and from another seed. In rev-vdW-DF2 that found a state over 0.1 eV lower (3% of a mean formation energy) in 6 of them, by at most 0.8 eV. The larger ones among them had had about 50 to 65 starts on PET-MAD, where later ones have 112."], "formation_energy_eV": {"reaction": "4 CH4(g) → CHCCC* + 7.5 H2(g)", "rev-vdW-DF2": 3.55, "r²SCAN+rVV10": 4.04, "optB88-vdW": 3.81, "RPBE": 5.04, "range": "1.49 eV, 36% of their mean size (0.49 eV without RPBE)", "signs": "agree"}, "in_rev-vdW-DF2": {"bonded": "C to 4 Mo (×2); C to 3 Mo (×2)", "bonds_to_the_slab_Å": {"C1–Mo(s)": [2.15, 2.2, 2.24, 2.25], "C2–Mo(s)": [2.21, 2.24, 2.31], "C3–Mo(s)": [2.16, 2.28, 2.38, 2.49], "C4–Mo(s)": [2.26, 2.26, 2.33]}, "own_bonds_Å": {"C1–C2": 1.45, "C2–C3": 1.48, "C3–C4": 1.43, "C4–H5": 1.1}, "bader_charge_e": -2.39, "bader_charges_e": {"C1": -0.82, "C2": -0.5, "C3": -0.58, "C4": -0.55, "H5": 0.06}, "work_function_eV": {"clean": 4.45, "with_it": 4.43}, "d_band_centre_of_the_bonded_atoms_when_clean_eV": -0.2, "largest_move_of_a_slab_atom_Å": 0.15, "wavenumbers_cm-1": "202 292 313 414 426 445 482 520 562 728 752 986 1042 1248 2965", "poses_and_their_eV_above_it_on_the_structures_mesh": [["C to 4 Mo (×2); C to 3 Mo (×2)", 0.0], ["C to 4 Mo; C to 3 Mo (×3)", 0.36]], "structure_Å": "C1 0.00 0.00 0.17; C2 -1.32 0.37 0.63; C3 -1.77 1.73 0.27; C4 -2.16 3.06 0.60; H5 -2.41 3.29 1.65; Mo(s) -1.24 0.70 -1.55; Mo(s) 0.78 -1.27 -1.45; Mo(s) 1.59 1.19 -0.65; Mo(s) -1.26 -1.86 0.02; Mo(s) -3.43 -0.11 0.07; Mo(s) -3.30 2.54 -1.36; Mo(s) -0.31 3.19 -0.70; Mo(s) -2.32 4.95 -0.63"}, "run_times": ["a search for a fragment's poses with the learned potential PET-MAD (71 atoms): 233 s on 16 vCPUs (AMD EPYC).", "relaxations with a learned potential, and not DFT (71 atoms): 9 s on one shared H100.", "rev-vdW-DF2 relaxation of a slab, 4 runs (66 to 71 atoms): 29 to 209 s each on 16 vCPUs (AMD EPYC, Intel Xeon).", "rev-vdW-DF2 single point on a slab, with a search for lower electronic states, 3 runs (66 to 71 atoms): 15 to 946 s each on 16 vCPUs (AMD EPYC, Intel Xeon).", "r²SCAN+rVV10 single point on a slab, with a search for lower electronic states, 2 runs (66 to 71 atoms): 109 to 272 s each on 16 vCPUs (AMD EPYC, Intel Xeon).", "optB88-vdW single point on a slab, with a search for lower electronic states, 2 runs (66 to 71 atoms): 31 to 156 s each on 16 vCPUs (AMD EPYC, Intel Xeon).", "RPBE single point on a slab, with a search for lower electronic states, 2 runs (66 to 71 atoms): 29 to 152 s each on 16 vCPUs (AMD EPYC, Intel Xeon).", "rev-vdW-DF2 force constants of an adsorbate by finite differences in the DFT code (71 atoms): 345 s on 16 vCPUs (AMD EPYC)."]}